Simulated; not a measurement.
{"property": "core-level binding energies and their shifts (XPS)", "surface": "α-cristobalite SiO₂(101) with 4.9 Si–CH₃ per nm²", "species": "N2O (nitrous oxide), after a reaction on the surface. It has become CH3N2O (with CH3 from the slab, bonded to the surface's Si). Within the slab 1 Si–C bond opened.", "structure_from": "r²SCAN+rVV10 in our DFT code relaxed it, after a search with a learned potential. That search was for the whole adsorbate and met this product on the way, so other products may lie lower, and the barrier to it wasn't calculated. In that functional it lies at -0.54 eV from the clean slab and the free adsorbate.", "series": ["Core levels of the products of the adsorption of oxidants on α-cristobalite SiO₂(101) with 4.9 Si–CH₃ per nm², changing the oxidant", "Core levels of the products of the adsorption of N2O on α-cristobalite SiO₂(101), changing how the surface is ended"], "slab": "The slab was cut from the bulk crystal, with two sheets of tetrahedra. Its lowest layers are held at the bulk's places, and their cut bonds are capped with H. Its top was annealed with the learned potential PET-MAD-S 1.6, and r²SCAN+rVV10 then chose among several forms. Here its cell has 57 O, 32 Si, 32 H, 8 C and 2 N in all, on 1.63 nm², which makes 0.61 of the added species per nm².", "definition": "A binding energy is the energy that takes one electron out of that atom's core shell, with the other electrons relaxed and the nuclei held, as in the main line of an X-ray photoelectron spectrum (XPS). It counts from the clean face's vacuum level, with the substrate's own lines held where they are on the clean face, as spectra are aligned in practice. A measured spectrum counts from the sample's Fermi level, and so lies several eV lower, so it's the distances between the lines here, the substrate's included, that compare with one. A shift is this line less the other, so that a positive one is a higher binding energy. Its initial-state part is the change in the depth of the shell's Kohn–Sham level without a hole, and its final-state part is the rest, which is negative where the hole is better screened. Satellites, multiplets and vibrations are left out.", "method": "Plane-wave PAW DFT in VASP 6.6.1, in r²SCAN, HSE06 and PBEsol, all on that one structure, with a cutoff of 450 eV, real-space projectors, Gaussian smearing of 0.05 eV, the Γ point, and the Coulomb kernel cut off across the vacuum. The PAW files are O, Si_GW, H, C and N_GW. Each energy is the difference of two self-consistent total energies, with and without the hole (ΔSCF). The hole is spherical and has no spin, and the rest of the core is frozen. The runs have no spin. The electron leaves the slab. Our own classical correction turns the thin slab, with a hole in every cell, into a thick solid with one hole. It treats the hole as a charge in a layered dielectric (after Komsa and Pasquarello, Phys. Rev. Lett. 110, 095505, 2013), whose permittivity is the slab's own answer to a field in r²SCAN. With a hole the bands' fillings are held, with few or no empty bands, so VASP's warnings of too few bands and of their order are expected. The energy is minimised until a step gains under 3 meV, or for at most 16 steps (twice, if those still gain over 30), in PBEsol from the ground state's orbitals, and then in each other functional from the last one's. That aims at the state which grows out of the ground state, though where the hole pulls an empty level down, electrons can drift into it. Charges are Bader's, from critic2, and count the hole's own. They're only a rough guide to a shift, since a hole makes its atom's basin swell, and the border between two atoms of one element moves easily. So a species' gain of Bader electrons overstates what the hole draws from the slab, most of all where its atom is bonded to the surface. A bond here is a distance within about 0.4 Å of the sum of two covalent radii.", "scale": "The calculation gives only differences, so each functional is made to match one measured line of each element, which no shift depends on: O 1s at 539.9 eV in H2O gas (as given by Ozaki et al., 2016); N 1s at 405.52 eV in NH3 gas (as given by Jana and Herbert, 2023); Si 2p3/2 at 107.1 eV in SiH4 gas (our estimate from the 107.3 eV that Ozaki et al., 2016 give for Si 2p, which we take for the doublet's centre); C 1s at 290.84 eV in CH4 gas (as given by Wang and Chong, 2025).", "known_errors": "Our lab check was on OH, water and small molecules on oxides, half of them on TiO₂. r²SCAN missed 14 measured shifts between two lines of one element in one sample by 0.30 eV on average, or 11% of their mean size (HSE06 by 0.31 eV and PBEsol by 0.29 eV), and by 1.1 at most, and had the right sign in 14 of the 14 of 0.2 eV or more. It missed 4 distances between lines of unlike elements by 0.34 eV on average, or 0.16% (HSE06 by 0.26 eV and PBEsol by 0.53 eV), and by 0.5 at most. That met our own marks. It had no case like this one, with such a species on this sort of substrate, so these values' errors may be larger. On the molecules by which we chose the PAW files, r²SCAN's shifts differed on average from those of all-electron PySCF, whose whole core relaxes, by 0.03 eV for O (2%; 8 molecules; 0.05 eV in the final-state part alone), 0.04 eV for N (1%; 8 molecules; 0.02 eV in the final-state part alone), 0.18 eV for Si (7%; 6 molecules; 0.11 eV in the final-state part alone) and 0.05 eV for C (1%; 10 molecules; 0.03 eV in the final-state part alone). In tests on a few insulators and semiconductors, a line moved by 0.03 eV on average and 0.16 at most with the holes twice as far apart, at the same coverage (21 holes, in PBEsol); by 0.03 eV on average and 0.10 at most with a thicker slab (9 holes, in PBEsol); by 0.01 eV on average and 0.08 at most with a finer k-mesh (15 holes, in PBEsol); by 0.03 eV on average and 0.13 at most with a cutoff of 600 eV and exact projectors (9 holes, in r²SCAN). Between our thin slabs of one compound, the distance of the substrate's own lines from each other varies by up to about 0.4 eV (0.7 in SrTiO₃). No shift of a surface species from a free molecule was checked against measurements, and such a one also has the error of the face's vacuum level. The lines are for this coverage, and include the field of the species in the other cells. In three PBEsol tests outside metals, a quarter of the coverage moved a line by 0.14 to 0.37 eV, or 14 to 27% of the species' change to the vacuum level. A line also depends on its structure: bonds 0.02 Å shorter moved one molecule's Hf 4f by 0.22 eV.", "substrate": {"about": "Its own lines are of a hole on one atom near the clean slab's middle, which is only 4 Å under its outermost atoms, moved by their initial-state shifts to the mean of that element's atoms there.", "binding_energy_eV": {"Si 2p3/2": {"r²SCAN": 107.46, "HSE06": 107.46, "PBEsol": 107.22}, "O 1s": {"r²SCAN": 536.82, "HSE06": 536.75, "PBEsol": 536.8}}, "electronic_permittivity_in_the_slab's_middle_in_r²SCAN": 2.2, "change_of_the_vacuum_level_from_the_clean_face's_in_r²SCAN_eV": -0.1}, "lines": [{"line": "O 1s", "atom": "O1", "which_is": "O in N2O, bonded to N, and to Si of the surface", "atoms_like_it_with_itself": 1, "bond_lengths_ang": {"N": [1.5], "surface Si": [1.66]}, "height_over_the_clean_face's_outermost_heavy_atom_ang": -0.7, "binding_energy_eV": {"r²SCAN": 536.95, "HSE06": 536.94, "PBEsol": 537.01}, "shifts": [{"from": "the substrate's own line", "eV": {"r²SCAN": 0.13, "HSE06": 0.19, "PBEsol": 0.22}, "initial-state_part_in_r²SCAN_eV": 0.9, "final-state_part_in_r²SCAN_eV": -0.77}, {"from": "free N2O's O bonded to N", "eV": {"r²SCAN": -4.85, "HSE06": -4.75, "PBEsol": -4.81}, "initial-state_part_in_r²SCAN_eV": -2.29, "final-state_part_in_r²SCAN_eV": -2.56}], "in_r²SCAN": {"bader_charge_without_and_with_the_hole_e": [-1.05, -0.63], "species'_gain_of_bader_electrons_with_the_hole": 0.33, "correction_for_the_hole's_images_already_included_eV": 2.07}}, {"line": "N 1s", "atom": "N2", "which_is": "N in N2O, bonded to N, and to C of the surface", "atoms_like_it_with_itself": 1, "bond_lengths_ang": {"N": [1.2], "surface C": [1.46]}, "height_over_the_clean_face's_outermost_heavy_atom_ang": 1.2, "doubt": "Its energy was slow to settle, probably as electrons drifted into a level that the hole pulls down. So every functional's value may include some or all of that transfer, and a measured line may be split, or lie higher. ", "binding_energy_eV": {"r²SCAN": 405.7, "HSE06": 405.87, "PBEsol": 405.66}, "shifts": [{"from": "free N2O's N bonded to N", "eV": {"r²SCAN": -2.82, "HSE06": -2.86, "PBEsol": -2.81}, "initial-state_part_in_r²SCAN_eV": -0.76, "final-state_part_in_r²SCAN_eV": -2.06}], "in_r²SCAN": {"bader_charge_without_and_with_the_hole_e": [-0.4, -0.67], "species'_gain_of_bader_electrons_with_the_hole": 0.44, "correction_for_the_hole's_images_already_included_eV": 2.1}}, {"line": "N 1s", "atom": "N3", "which_is": "N in N2O, bonded to N and O", "atoms_like_it_with_itself": 1, "bond_lengths_ang": {"N": [1.2], "O": [1.5]}, "height_over_the_clean_face's_outermost_heavy_atom_ang": 0.0, "doubt": "Its energy was slow to settle, probably as electrons drifted into a level that the hole pulls down. So every functional's value may include some or all of that transfer, and a measured line may be split, or lie higher. ", "binding_energy_eV": {"r²SCAN": 407.08, "HSE06": 407.34, "PBEsol": 406.98}, "shifts": [{"from": "free N2O's N bonded to N and O", "eV": {"r²SCAN": -5.51, "HSE06": -5.52, "PBEsol": -5.41}, "initial-state_part_in_r²SCAN_eV": -3.12, "final-state_part_in_r²SCAN_eV": -2.39}], "in_r²SCAN": {"bader_charge_without_and_with_the_hole_e": [0.12, -0.22], "species'_gain_of_bader_electrons_with_the_hole": 0.41, "correction_for_the_hole's_images_already_included_eV": 2.1}}, {"line": "Si 2p3/2", "atom": "Si4", "which_is": "surface Si bonded to 3 O, and to O of the species", "atoms_like_it_with_itself": 1, "bond_lengths_ang": {"O": [1.61, 1.61, 1.61], "species O": [1.66]}, "height_over_the_clean_face's_outermost_heavy_atom_ang": -2.3, "binding_energy_eV": {"r²SCAN": 107.54, "HSE06": 107.56, "PBEsol": 107.31}, "shifts": [{"from": "the substrate's own line", "eV": {"r²SCAN": 0.07, "HSE06": 0.1, "PBEsol": 0.09}, "initial-state_part_in_r²SCAN_eV": 0.13, "final-state_part_in_r²SCAN_eV": -0.06}], "in_r²SCAN": {"bader_charge_without_and_with_the_hole_e": [3.22, 3.48], "correction_for_the_hole's_images_already_included_eV": 1.95}}, {"line": "C 1s", "atom": "C5", "which_is": "surface C bonded to 3 H, and to N of the species", "atoms_like_it_with_itself": 1, "bond_lengths_ang": {"H": [1.09, 1.09, 1.09], "species N": [1.46]}, "height_over_the_clean_face's_outermost_heavy_atom_ang": 1.9, "binding_energy_eV": {"r²SCAN": 291.24, "HSE06": 291.28, "PBEsol": 291.18}, "in_r²SCAN": {"bader_charge_without_and_with_the_hole_e": [0.31, -0.79], "correction_for_the_hole's_images_already_included_eV": 2.22}}], "agreement_of_the_functionals": {"shifts_whose_sign_they_agree_on": 4, "shifts_whose_sign_they_disagree_on": 0, "other_shifts_within_0.1_eV_of_zero_in_one_or_more": 1, "their_mean_span": "0.08 eV, or 3% of the shifts' mean size"}, "clean_face's_top_atoms'_binding_energies_in_r²SCAN_eV": ["C bonded to 3 H and Si, 0.0 Å deep: 289.29", "Si bonded to 3 O and C, 1.7 Å deep: 107.06", "O bonded to 2 Si, 1.7 Å deep: 536.93", "Si bonded to 4 O, 2.8 Å deep: 107.51", "C bonded to 3 H and Si, 0.5 Å deep: 289.20", "Si bonded to 3 O and C, 2.2 Å deep: 107.03", "O bonded to 2 Si, 2.4 Å deep: 536.92", "O bonded to 2 Si, 2.8 Å deep: 536.84"], "structure": {"about": "In Å, with z along the outward normal. The atoms with lines are numbered, and the rest of the species and the slab's nearest atoms follow.", "cell_ang": [[12.857, 0.0, 0.0], [-2.052, 12.692, 0.0], [0.0, 0.0, 22.0]], "atoms": ["O1 0.00 0.00 0.00", "N2 -1.19 0.24 1.91", "N3 -1.31 0.06 0.72", "Si4 -0.09 -0.50 -1.58", "C5 0.11 0.35 2.54", "H 0.69 -0.55 2.36", "H -0.04 0.50 3.61", "H 0.66 1.19 2.11", "O 0.53 0.65 -2.52", "O -1.59 -0.86 -2.01", "O 0.84 -1.81 -1.70", "H 2.58 0.06 0.72", "H -0.84 2.89 0.65", "Si 0.67 -3.38 -2.10", "Si -3.06 -0.18 -2.08", "Si 1.27 2.09 -2.56", "O -2.90 1.39 -1.71", "O -4.05 -0.91 -1.05", "H 0.87 3.26 0.92", "H -4.00 2.35 0.88"]}, "run_times": ["the ground state of a slab in VASP, in PBEsol and then r²SCAN and then HSE06, with its answer to a field (131 atoms): 822 s on 16 vCPUs (AMD EPYC).", "a core hole of a slab in VASP, in PBEsol and then r²SCAN and then HSE06, 5 runs (131 atoms): 681 to 1,235 s each on 16 vCPUs (AMD EPYC, Intel Xeon)."]}